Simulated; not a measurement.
{"formula": "NaVSi2O6", "space_group": "C2/c", "property": "a first look at the mean thermal expansion and, from orthorhombic up, each axis's", "method": {"name": "quasi-harmonic phonons in a learned potential, starting from the crystal as relaxed in r²SCAN+U (U = 1 eV on V)", "program": "the learned potential PET-OMat", "settings": {"potential": "PET-OMat"}, "run_in": "PET-OMat", "by_quantity": ["bulk modulus: PET-OMat, Reuss's bound at 300 K, on a structure that the potential relaxed and DFT didn't", "Grüneisen parameter: PET-OMat, quasi-harmonic to first order, on a structure that the potential relaxed and DFT didn't, at 300 K", "heat capacity: PET-OMat, quasi-harmonic to first order, at constant pressure, on a structure that the potential relaxed and DFT didn't, at 300 K", "linear thermal expansion: PET-OMat, quasi-harmonic to first order, on a structure that the potential relaxed and DFT didn't, at 300 K; a mean over directions", "mean linear thermal expansion: PET-OMat, quasi-harmonic to first order, on a structure that the potential relaxed and DFT didn't; a mean over directions"], "in_general": "The potential, not DFT, relaxes the crystal, whose phonons are calculated with it pulled and pushed. Grüneisen's relation gives the expansion, at the volume of 0 K. A potential's phonons can change erratically with strain. Which axis expands most is often wrong. The potential gives the forces and stresses. Our own scripts relax the crystal and take its compliance and force constants by finite differences, phonopy interpolates those, and the scripts sum over the modes.", "caveats": ["This first-order formula was chosen here over the full quasi-harmonic one because it matched measured expansions better, and this crystal may have been among those compared."]}, "structure": {"cell": {"a": 9.657, "b": 8.72, "c": 5.303, "beta": 106.69}, "sites": [["Na", "4e", 0, 0.199, 0.25], ["V", "4e", 0, 0.5935, 0.25], ["Si", "8f", 0.2078, 0.091, 0.7581], ["O", "8f", 0.1165, 0.4189, 0.1479], ["O", "8f", 0.1372, 0.2573, 0.6904], ["O", "8f", 0.1475, 0.01, 0.9852]], "relaxed_in": "r²SCAN+U (U = 1 eV on V)", "starting_structure": "a measured one from the Crystallography Open Database"}, "values": {"mean_linear_thermal_expansion_at_300_K_by_a_learned_potential_in_10⁻⁶/K": 6.4, "mean_linear_thermal_expansion_from_300_to_1000_K_by_a_learned_potential_in_10⁻⁶/K": 8.1, "mean_Grüneisen_parameter_at_300_K_by_a_learned_potential": 0.86, "thermal_pressure_coefficient_at_300_K_by_a_learned_potential_in_MPa/K": 2.17, "Reuss_bulk_modulus_at_300_K_by_a_learned_potential_in_GPa": "111.8 (and 114.3 at 0 K without vibrations)", "heat_capacity_at_constant_pressure_at_300_K_by_a_learned_potential_in_J/(K·mol_of_atoms)": 17.2, "thermal_expansion_along_a_at_300_K_by_a_learned_potential_in_10⁻⁶/K": null, "thermal_expansion_along_b_at_300_K_by_a_learned_potential_in_10⁻⁶/K": null, "thermal_expansion_along_c_at_300_K_by_a_learned_potential_in_10⁻⁶/K": null}, "notes_on_the_results": {"notes": ["Thermal expansion, quasi-harmonic to first order, in the learned potential PET-OMat, which learned PBE. The potential itself relaxed the crystal, to 11.21 Å³ per atom, and every value here is for that structure, which DFT didn't relax. The phonons are on a dense mesh, with the crystal pulled and pushed a little. This tool gives the axes only where the symmetry is clearly orthorhombic or higher. It leaves out electrons, spins, defects, melting and other changes of phase, and any anharmonicity beyond the modes' shift with strain. PET-OMat learned the oxides and fluorides of V with a Hubbard U. PET-OMat takes no spins as input, and learned mostly from parallel ones.", "At 300 K the mean linear coefficient is 6.4 × 10⁻⁶/K. The mean coefficient is 2.3 at 100 K, 5.0 at 200 K, 7.3 at 400 K, 7.8 at 500 K, 8.4 at 700 K, 8.8 at 1000 K and 8.9 at 1300 K, and averages 8.1 from 300 to 1000 K. The modes and the stiffness are kept as at 0 K, so a real crystal's coefficient usually rises further when hot.", "At 300 K the coefficient is the mean Grüneisen parameter, 0.86, times the heat capacity, 2.51 J/(K cm³), over three times the bulk modulus, 112.5 GPa by Reuss's bound, all at the volume that zero-point motion gives at 0 K. The first two multiply to the thermal pressure coefficient, by which the pressure rises at fixed volume: 2.17 MPa/K.", "The lowest third of the modes, at 186 cm⁻¹ on average and with 44% of their kinetic energy on O, have a Grüneisen parameter of 0.89, and add 3.0 × 10⁻⁶/K to the mean coefficient. For the middle third (372 cm⁻¹, 70% on O) those are 0.90 and 2.5, and for the highest (795 cm⁻¹, 65% on O) 0.71 and 0.9.", "Zero-point motion changes the static crystal's volume by +0.85%, and warming to 300 K by a further +0.31%. That takes the bulk modulus from the static crystal's 114.3 GPa to 111.8. The heat capacity at 300 K is 17.1 J/(K·mol of atoms) at constant volume, and 17.2 at constant pressure."]}, "run_times": {"this_calculation": ["The learned potential PET-OMat, relaxation (20 atoms): 14 s on 4 vCPUs (AMD EPYC).", "The learned potential PET-OMat, relaxation, and quasi-harmonic phonons in supercells (20-atom unit cell): 1.9 min on 4 vCPUs (AMD EPYC).", "Together these used 8.7 vCPU-minutes."]}}